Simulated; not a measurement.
{"formula": "BaNb2O6", "space_group": "C222_1", "property": "surface energy and band edges", "of": {"face": "(0 0 1)", "termination": "half a plane of O, with O at 0.36 Å beneath it as cut"}, "method": {"name": "r²SCAN on a slab, with HSE06 for the band edges that are marked so", "program": "dft", "known_error": "In our tests on ten faces, ionisation energies were on average 0.4 eV off in HSE06 and 0.8 in r²SCAN, and up to 1.1 and 1.7 too low (MgO), and seven faces' affinities 0.3 and 0.4 eV off on average, and up to 0.9 and 1.2; the surface energy is untested."}, "notes": ["The cut leaves half of one plane on each side, and a face that ends in a whole plane can have very different values.", "The cut breaks 12.5 Nb–O (1.95 to 2.06 Å) and 8.3 Ba–O (2.95 to 3.15 Å) bonds per nm², for the two new faces together.", "The slab is bare and stoichiometric. A learned potential (PET-OMat) chose its cut and starting positions, from which r²SCAN relaxed it, with its middle held. A reconstruction may have been missed.", "The remaining notes are on the crystal's structure and ground state.", "A real form can lie above another if it is made at high pressure or temperature. DFT can also misrank two forms, as r²SCAN puts rutile above anatase, and hcp Co above bcc.", "In a wide-gap oxide of Ti, V, Nb, Ta, Mo or W, the gap in r²SCAN is typically 0 to 15% below the measured edge of absorption, by our tests."], "caution": "Some of these results are doubtful; see the notes after them.", "structure": {"cell": {"a": 7.821, "b": 12.28, "c": 10.34}, "sites": [["Ba", "4b", 0, 0.0735, 0.25], ["Ba", "4b", 0, 0.6304, 0.25], ["Nb", "8c", 0.2284, 0.3617, 0.0722], ["Nb", "8c", 0.2318, 0.1431, 0.9228], ["O", "4a", 0.1979, 0, 0], ["O", "4a", 0.8089, 0, 0], ["O", "8c", -0.0003, 0.3799, 0.4649], ["O", "8c", -0.0021, 0.1589, 0.6146], ["O", "8c", 0.2197, 0.201, 0.3914], ["O", "8c", 0.2147, 0.4189, 0.25], ["O", "8c", 0.2191, 0.2035, 0.1078]], "relaxed_in": "r²SCAN", "starting_structure": "a measured one from the Crystallography Open Database", "slab": {"atoms": 144, "thickness_A": 20.7, "surface_cell": {"a": 7.82, "b": 12.28, "gamma": 90.0}}}, "values": {"surface_energy_J_per_m2": 1.29, "ionisation_energy_eV": 7.49, "electron_affinity_eV": 4.05, "ionisation_energy_hse06_eV": 8.26, "electron_affinity_hse06_eV": 3.81, "gap_at_face_eV": 3.45, "tensile_surface_stress_averaged_over_directions_N_per_m": -1.1, "outer_atoms_move_out_from_slab_middle_A": {"O": 0.17}}, "ground_state": {"method": "r²SCAN", "program": "dft", "energy_above_hull_meV_per_atom": 7, "magnetic_order": "none"}, "notes_on_the_results": {"notes": ["Relaxing moves O atoms by up to 2.3 Å, so the values are of a face that has rearranged, and may no longer end as it was cut.", "The surface stress isn't converged with thickness: a thinner slab gives -1.3 N/m.", "Another cut of this face gives 0.94 J/m², as the mean of its two sides.", "Another cut of this face gives 0.89 J/m², as the mean of its two sides.", "The remaining notes are on the crystal's structure and ground state.", "The crystal lies 7 meV per atom above another structure of this formula, a measured one (COD 1534920) in space group P2_1/c."]}, "run_times": {"this_property": ["The learned potential PET-OMat, first guess at the structure, which DFT may not use (36 atoms): 12 s on 4 vCPUs (AMD EPYC).", "The learned potential PET-OMat, screening and relaxations of candidate slabs, 5 runs: from 3.5 min (at most 128 atoms, 1 face) to 13 min (at most 128 atoms, 11 faces) on 16 vCPUs (AMD EPYC), summing to 36 min.", "r²SCAN relaxation in a fixed cell, 12 runs (cell with vacuum): from 39 s (36 atoms, 9 k-points, 8 steps) to 3.9 min (144 atoms, 6 k-points, 9 steps) on 16 vCPUs (AMD EPYC), summing to 19 min.", "r²SCAN single point, 18 runs: from 17 s (36 atoms, 9 k-points, cell with vacuum) to 2.3 min (144 atoms, 6 k-points, cell with vacuum) on 16 vCPUs (AMD EPYC), summing to 13 min.", "r²SCAN single point, 6 runs: from 27 s (36 atoms, 3×3×3 k-mesh) to 47 s (36 atoms, 24 k-points) on 4 vCPUs (AMD EPYC), summing to 3.7 min.", "r²SCAN single point with band energies, 6 runs (cell with vacuum): from 80 s (72 atoms, 9 k-points, bands at 20 k-points) to 4.9 min (144 atoms, 6 k-points, bands at 14 k-points) on 16 vCPUs (AMD EPYC), summing to 14 min.", "r²SCAN single point with band energies, 2 runs (36 atoms, bands at 1 k-point): 23 s (16 k-points) and 27 s (18 k-points) on 4 vCPUs (AMD EPYC).", "HSE06 single point with band energies (36 atoms, 16 k-points, bands at 4 k-points): 90 s on 16 vCPUs (AMD EPYC).", "HSE06 single point, 5 runs (cell with vacuum): from 7.2 min (36 atoms, 4 k-points) to 90 min (72 atoms, 4 k-points) on 16 vCPUs (AMD EPYC), summing to 2.8 h.", "HSE06 single point, unfinished (72 atoms, 4 k-points, cell with vacuum): 5.6 h on 16 vCPUs (AMD EPYC).", "Together these used 156 vCPU-hours.", "These runs were for 6 cuts of its faces together."]}}